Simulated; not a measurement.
{"formula": "HgNp(PO4)2", "space_group": "C2/m", "property": "Mössbauer parameters", "of": {"nucleus": "237Np"}, "method": {"name": "r²SCAN", "program": "dft", "known_error": "In our tests its isomer shifts missed 6 measured ones by 6 mm/s on average, of a range of 92."}, "notes": ["The parameters are for atoms at rest. They are calculated with harder PAW data than usual. Velocities are for the γ ray of 59.54 keV. They are calculated without the U, on the structure and in the magnetic order that r²SCAN+U gave. The coupling is eQVzz, for the ground level's tabulated quadrupole moment Q of +3886 mb (Stone, IAEA, INDC(NDS)-0833, 2021).", "The isomer shift is against NpAl₂, from the density at the nucleus by a straight line that is fitted to the measured shifts of 6 sites. So few sites, of which only one is in a metal, make the known error itself unsure. The one of Np(VI) was missed by 16 mm/s when it was left out of the fit. We haven't compared this nucleus's calculated couplings with measured ones.", "Spin–orbit coupling is left out, which can move the gradients at and beside Hg and Np. In our tests it moved some heavy elements' by next to nothing, and Bi's in Bi₂Se₃ by over half.", "The gradients are those of the magnetic state, whose order, uneven filling of the orbitals or slight distortion can give a site a gradient or an asymmetry that the structure's symmetry forbids.", "The remaining notes are on the crystal's structure and ground state.", "The ground state's moments on neptunium are the spins alone, without the orbital moments that spin–orbit coupling brings. The real moments on neptunium, and their order, may be quite different, or they may vanish.", "r²SCAN+U can choose the wrong magnetic order, or give one to a crystal that really has none."], "caution": "The crystal's structure or ground state is in some doubt; see the notes after the results.", "structure": {"cell": {"a": 8.768, "b": 5.644, "c": 7.724, "beta": 100.39}, "sites": [["Hg", "2a", 0, 0, 0], ["Np", "2c", 0, 0, 0.5], ["P", "4i", 0.327, 0, 0.2678], ["O", "4i", 0.2256, 0, 0.4102], ["O", "4i", 0.2314, 0, 0.0799], ["O", "8j", 0.0698, 0.2771, 0.7098]], "relaxed_in": "r²SCAN+U (U = 1 eV on Np)", "starting_structure": "a calculated one from the Alexandria database"}, "values": {"sites": {"Np": {"isomer_shift_mm_per_s": -8, "quadrupole_coupling_mm_per_s": null}}}, "ground_state": {"method": "r²SCAN+U", "program": "dft", "energy_above_hull_meV_per_atom": 0, "magnetic_order": "ferromagnetic", "kind_of_order_is_decided_in_this_method": false}, "notes_on_the_results": {"notes": ["At Np the calculation gives a quadrupole coupling eQVzz of −39.32 mm/s, from Vzz = −20.1 at 36° to its shortest bond (to O) and η = 0.58, with Vzz in 10²¹ V/m².", "No quadrupole coupling is given as a value, since the f shell may be partly filled, and this calculation can't be relied on for which of its orbitals are filled.", "No hyperfine field is given, since at Np it usually comes mostly from the 5f electrons' orbital moment, which needs spin–orbit coupling.", "The remaining notes are on the crystal's structure and ground state.", "The magnetic order is undecided, since the lowest states are too close to rank with confidence.", "The gap depends on the order: in r²SCAN+U and on the same k-points, another state, with opposed spins and no net moment, has a gap that is 0.23 eV wider.", "The electrons with a U may settle in several states, and this is the lowest that a search found in this cell."]}, "run_times": {"this_property": ["r²SCAN single point (12 atoms, 48 k-points, spin-polarised): 52 s on 4 vCPUs (Intel Xeon).", "r²SCAN single point (12 atoms, 196 k-points, spin-polarised): 28 s on 16 vCPUs (Intel Xeon).", "r²SCAN single point with electric field gradients (12 atoms, 196 k-points, spin-polarised, 800 eV cutoff): 59 s on 16 vCPUs (Intel Xeon).", "Together these used 27 vCPU-minutes."]}}